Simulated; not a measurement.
{"formula": "Ca2GdBiO6", "space_group": "R3", "property": "Mössbauer parameters", "of": {"nucleus": "155Gd"}, "method": {"name": "r²SCAN", "program": "dft", "known_error": "In our tests its isomer shifts missed 17 measured ones by 0.02 mm/s on average, of a range of 0.7."}, "notes": ["The parameters are for atoms at rest. Velocities are for the γ ray of 86.5 keV. The coupling is eQVzz, for the ground level's tabulated quadrupole moment Q of +1270 mb (Stone, IAEA, INDC(NDS)-0833, 2021).", "The isomer shift is against a source in SmPd₃, from the density at the nucleus by a straight line that is fitted to the measured shifts of 17 sites. Thirteen of those sites are in closely related silicides, and none is in an oxide. In our tests on three metals, Vzz was 0.4 to 1.6 times the measured one.", "Spin–orbit coupling is left out, which can move the gradients at and beside Gd and Bi. In our tests it moved some heavy elements' by next to nothing, and Bi's in Bi₂Se₃ by over half.", "The gradients are those of the magnetic state, whose order, uneven filling of the orbitals or slight distortion can give a site a gradient or an asymmetry that the structure's symmetry forbids.", "The remaining notes are on the crystal's structure and ground state.", "The gap in r²SCAN is typically 20 to 30% too narrow, by our tests.", "r²SCAN can choose the wrong magnetic order, or give one to a crystal that really has none."], "caution": "The crystal's structure or ground state is in some doubt; see the notes after the results.", "values": {"sites": {"Gd": {"isomer_shift_mm_per_s": 0.46, "quadrupole_coupling_mm_per_s": 2.75, "Vzz_1e21_V_per_m2": 6.26, "asymmetry": 0, "Vzz_axis": "along c"}}}, "structure": {"cell": {"a": 5.796, "c": 14.974}, "sites": [["Ca", "3a", 0, 0, 0], ["Ca", "3a", 0, 0, 0.4971], ["Gd", "3a", 0, 0, 0.2203], ["Bi", "3a", 0, 0, 0.713], ["O", "9b", 0.0554, 0.3399, 0.7817], ["O", "9b", 0.0657, 0.6933, 0.2872]], "relaxed_in": "r²SCAN", "starting_structure": "a guess, made by putting other elements into another crystal's structure, and relaxing or resizing it with learned potentials"}, "ground_state": {"method": "r²SCAN", "program": "dft", "energy_above_hull_meV_per_atom": 6, "magnetic_order": "ferromagnetic", "kind_of_order_is_decided_in_this_method": false}, "notes_on_the_results": {"notes": ["No hyperfine field is given, since in our tests at Eu and Gd its contact part was 3 to 8 times the whole measured field.", "The remaining notes are on the crystal's structure and ground state.", "The magnetic order is undecided, since the lowest states are too close to rank with confidence.", "The gap depends on the order: in r²SCAN and on the same k-points, another state, with opposed spins and no net moment, has a gap that is 0.10 eV wider."]}, "run_times": {"this_property": ["r²SCAN single point with electric field gradients (10 atoms, 400 k-points, spin-polarised): 40 s on 16 vCPUs (Intel Xeon)."]}}